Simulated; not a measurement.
{"property": "formation energy and charge levels of a defect in a 2D semiconductor or insulator", "host": "monolayer PtSe₂ (1T)", "formula": "PtSe2", "defect": "an adatom of Li", "symbol": "Li_ad", "series": ["Adatoms on monolayer PtSe₂, with what is put in changing", "Monolayers with Li as an adatom, with the host changing"], "method": "Plane-wave PAW DFT in our DFT code, on a free-standing monolayer that repeats only in its plane, with no symmetry and no vibrations. r²SCAN+rVV10 made 76 rough relaxations in a cell of 36 sites at one k-point, from different sites, remade bonds, random moves and net spins, and from the lowest neutral shapes among 120 relaxations in the learned potential PET-MAD and in another. r²SCAN+rVV10 relaxed the lowest few at each charge in the main cell of 75 sites at Γ, and HSE06, which has no dispersion here, relaxed the lowest few of those, and each charge's shape at the next. r²SCAN+rVV10 also tried HSE06's lowest. rev-vdW-DF2 relaxed only r²SCAN+rVV10's lowest, or failing that HSE06's. Each of these three functionals has its own lattice, which is held. Forces were brought under 0.025 eV/Å. The charges from −2 to +2 were tried. The screened hybrid is a single point on HSE06's structure. It is r²SCAN with a share of exact exchange that follows the sheet's calculated screening, from 6% at short range to 100% at long range. Spin–orbit coupling is only in the values that name it, which are single points with any moment along the normal. Each listed charge's lowest state in the main cell was tested by our DFT code's search for lower electronic states. A charged cell is corrected to a lone defect by our own form of the dielectric-slab correction (after Komsa and others, Phys. Rev. X 4, 031044), with r²SCAN+rVV10's static polarisabilities and the far atoms' potentials.", "lab_check_and_known_error": "This kind missed its lab check for levels, sites and ionisation energies, and passed it for the type of doping. The levels were measured by tunnelling in Mo and W dichalcogenides on substrates, while these sheets are free, and are themselves uncertain by 0.1 to 0.35 eV. With spin–orbit shifts added, HSE06's one-electron levels missed 21 measured depths by 0.30 eV on average (14% of the gap, against a mark of 10%), mostly by being shallower, and ordered 87% of clearly different pairs rightly. Its charge transition levels missed 12 by 0.29 eV (15%), the screened hybrid's by 0.27 (14%), and both ordered only 55% rightly. HSE06 had the measured type of doping in 24 of 26 cases, and the site, shape or spin in 10 of 14, some of them measured on thicker crystals, and two hosts' ionisation energies missed by 3% on average. Before doubtful measurements were set aside those were 25 of 29, 10 of 15 and, for three hosts, 6%. No formation energy was checked against a measurement. In r²SCAN+rVV10, and mostly in Mo and W dichalcogenides, a cell about twice as large moved formation energies and levels by 0.02 eV on average (under 1% of the mean energy or gap), though a shallow carrier's can move by 0.2. In that functional VASP repeated 49 formation energies to 0.02 eV on average (0.7% of their mean size), and 99 levels to under 0.01 eV (0.3% of the gap). In 59 cases from across this kind, a search with three times the starts found an HSE06 state that was over 0.1 eV lower (4% of a typical gap) at 10 of 195 charges, by up to 0.85 eV, though at none in a Mo or W dichalcogenide.", "definitions": "A defect counts as named while its guests stay near their sites and no other atom leaves its own by most of a bond. Other defects of the same atoms, such as swaps, weren't searched in full. Charge transition levels are thermodynamic, between the lowest shapes and spins found at each charge, and include the weakly screened energy of charging a sheet in vacuum. Of the band gaps, only the screened hybrid's and G₀W₀'s have that energy too, so a level just beyond another method's edge (a negative depth) can be inside a free sheet's gap. The screened hybrid's depths can be a few tenths of an eV too large, as its gap is mostly wider than G₀W₀'s and lacks spin–orbit coupling. A substrate or a dielectric would narrow the gap, and make donors and acceptors shallower. A carrier spreads over the cell if its mean weight on the outer half of the atoms is over 60% of that on all. A charge that is only such a carrier isn't counted, and a method that doesn't hold a charge has no value for its levels. A defect that is positive at mid-gap acts as a donor, and one that is negative as an acceptor, while a neutral one may still be a deep trap. There two charges are given where a level lies within 0.1 eV, and a neutral defect's spread carrier counts as given up. The screening length is 2π times the in-plane polarisability. One-electron levels are Kohn–Sham eigenvalues above that method's valence band, aligned by the far atoms with no charge correction. They're among the ten bands on either side of the last filled one, less those that spread over the cell. Without spin or spin–orbit coupling each holds two electrons. HSE06's solid reservoirs have r²SCAN+rVV10's cells, which are scaled to its own minimum unless they hold layers, chains or molecules. In a limit that is rich in one of the host's elements, the monolayer sets the other's, and no further compound is considered. A method in which the monolayer is unstable against its elements has no such limits. Heights count from the bent sheet, and nearest atoms are in Å from the defect's middle, with z along the normal. Moments are Hirshfeld's. A small v is a vacancy.", "notes": ["HSE06 suits metals poorly, so its formation energies that rest on metallic Pt are less sure, though the levels don't rest on that. In HSE06, r²SCAN+rVV10 and rev-vdW-DF2 that metal has a cohesion of about 4.9, 6.1 and 5.9 eV an atom.", "At the charge +2, r²SCAN+rVV10 didn't hold a further hole at the defect.", "At the charge -2, r²SCAN+rVV10 didn't hold a further electron at the defect.", "In HSE06 the charge -1 is stable over less than 0.15 eV, which is within the method's error."], "host_values": {"lattice_constants_Å": {"HSE06": [3.692], "r²SCAN+rVV10": [3.684], "rev-vdW-DF2": [3.719]}, "bonds_in_HSE06_Å": {"Pt–Se": [2.5]}, "band_gap_eV": {"HSE06": 1.98, "screened hybrid": 2.47, "r²SCAN+rVV10": 1.57, "rev-vdW-DF2": 1.3, "r²SCAN+rVV10 with spin–orbit coupling": 1.4, "G₀W₀ from r²SCAN, on HSE06's structure": 2.35}, "valence_band_from_the_vacuum_eV": {"HSE06": -6.13, "screened hybrid": -6.44, "r²SCAN+rVV10": -5.95, "rev-vdW-DF2": -5.86, "r²SCAN+rVV10 with spin–orbit coupling": -5.75}, "static_screening_length_in_r²SCAN+rVV10_Å": 45.9, "formation_energy_eV_per_formula_unit": {"HSE06": -1.55, "r²SCAN+rVV10": -1.06, "rev-vdW-DF2": -0.88}}, "formation_energy_when_neutral_eV": {"from bcc Li": {"HSE06": -0.44, "r²SCAN+rVV10": -0.52, "rev-vdW-DF2": -0.52}}, "energy_released_as_the_free_neutral_atom_joins_the_sheet_eV": {"HSE06": 1.99, "r²SCAN+rVV10": 2.14, "rev-vdW-DF2": 2.08}, "charge_with_the_Fermi_level_at_mid_gap": {"HSE06": "+1", "screened hybrid": "+1", "r²SCAN+rVV10": "+1", "rev-vdW-DF2": "+1"}, "charges_stable_within_the_gap": {"HSE06": [1, 0, -1], "screened hybrid": [1, 0, -1]}, "charge_transition_levels": [{"transition": "(+1/0)", "from_the_vacuum_eV": {"HSE06": -4.78, "screened hybrid": -4.82, "r²SCAN+rVV10": -4.83, "rev-vdW-DF2": -4.95, "r²SCAN+rVV10 with spin–orbit coupling": -4.81}, "above_the_valence_band_eV": {"HSE06": 1.35, "screened hybrid": 1.62, "r²SCAN+rVV10": 1.12, "rev-vdW-DF2": 0.91, "r²SCAN+rVV10 with spin–orbit coupling": 0.94}, "below_the_conduction_band_eV": {"HSE06": 0.63, "screened hybrid": 0.85, "r²SCAN+rVV10": 0.45, "rev-vdW-DF2": 0.39, "r²SCAN+rVV10 with spin–orbit coupling": 0.46}}, {"transition": "(0/-1)", "from_the_vacuum_eV": {"HSE06": -4.29, "screened hybrid": -4.25, "r²SCAN+rVV10": -4.22, "rev-vdW-DF2": -4.3, "r²SCAN+rVV10 with spin–orbit coupling": -4.2}, "above_the_valence_band_eV": {"HSE06": 1.85, "screened hybrid": 2.19, "r²SCAN+rVV10": 1.73, "rev-vdW-DF2": 1.56, "r²SCAN+rVV10 with spin–orbit coupling": 1.55}, "below_the_conduction_band_eV": {"HSE06": 0.13, "screened hybrid": 0.28, "r²SCAN+rVV10": -0.16, "rev-vdW-DF2": -0.26, "r²SCAN+rVV10 with spin–orbit coupling": -0.15}}], "agreement_of_the_methods": "HSE06, r²SCAN+rVV10 and rev-vdW-DF2 agree on the sign of the formation energy from the elements, and span 0.08 eV, or 15% of the largest. HSE06, screened hybrid, r²SCAN+rVV10 and rev-vdW-DF2 agree on its charge at mid-gap. From the vacuum, the 4 functionals' (+1/0) levels span 0.17 eV, or 9% of HSE06's gap. From the vacuum, the 4 functionals' (0/-1) levels span 0.08 eV, or 4% of HSE06's gap.", "states": [{"charge": 1, "method": "HSE06", "net_spin_μB": 0, "structure": "One Li lies 1.48 Å beyond the sheet's outer plane of atoms, in line with a site of Pt along the normal, with 3 Se at 2.59 Å and 1 Pt at 2.80 Å.", "Bader_charges_e": ["Li +0.91"], "one_electron_levels_in_the_gap_eV": {"HSE06": ["1.91: empty, 58% on Se, 39% on Pt"], "r²SCAN+rVV10 with spin–orbit coupling": ["1.32 (×2): empty", "1.37 (×4): empty"]}, "charge_correction_eV": 0.87, "nearest_atoms": ["Li 0.00 0.00 2.81", "Se 0.00 2.14 1.34", "Se 1.85 -1.07 1.34", "Se -1.85 -1.07 1.34", "Pt 0.00 0.00 0.01"], "next_states_found": [{"higher_by_eV": {"HSE06": 0.17}, "net_spin_μB": 0, "structure": "One Li lies 1.59 Å beyond the sheet's outer plane of atoms, in line with a site of Se on the sheet's far side along the normal, with 3 Se at 2.63 Å."}]}, {"charge": 0, "method": "HSE06", "net_spin_μB": 1, "structure": "One Li lies 1.27 Å beyond the sheet's outer plane of atoms, in line with a site of Pt along the normal, with 3 Se at 2.51 and 2.57 (×2) Å and 1 Pt at 2.63 Å.", "largest_moments_μB": ["Pt 0.36", "Se 0.25", "Se 0.16"], "Bader_charges_e": ["Li +0.89"], "one_electron_levels_in_the_gap_eV": {"HSE06": ["1.03: up, filled, 65% on Se, 34% on Pt", "0.09: down, filled, 86% on Se, 13% on Pt"], "r²SCAN+rVV10 with spin–orbit coupling": ["1.04: filled"]}, "nearest_atoms": ["Li 0.00 0.00 2.59", "Se 1.97 -1.14 1.53", "Se -1.98 -0.98 1.28", "Se -0.14 2.20 1.28", "Pt -0.12 0.07 -0.04"], "next_states_found": [{"higher_by_eV": {"HSE06": 0.14}, "net_spin_μB": 1, "structure": "One Li lies 1.44 Å beyond the sheet's outer plane of atoms, in line with a site of Pt along the normal, with 3 Se at 2.57 Å and 1 Pt at 2.77 Å."}]}, {"charge": -1, "method": "HSE06", "net_spin_μB": 0, "structure": "One Li lies 1.05 Å beyond the sheet's outer plane of atoms, with 3 Se at 2.44 and 2.62 (×2) Å and 1 Pt at 2.49 Å. Of the host's atoms, these have drawn apart: Pt–Se from 2.50 to 2.99 Å and Pt–Se from 2.50 to 3.39 Å. The sheet bends by 0.1 Å across the cell.", "Bader_charges_e": ["Li +0.88"], "one_electron_levels_in_the_gap_eV": {"HSE06": ["0.18: filled, 80% on Se, 15% on Pt", "0.91: filled, 66% on Se, 32% on Pt"], "r²SCAN+rVV10 with spin–orbit coupling": ["0.00 (×2): filled", "0.14 (×2): filled", "0.89 (×2): filled"]}, "charge_correction_eV": 0.68, "nearest_atoms": ["Li 0.00 0.00 2.33", "Se 2.06 -1.19 1.78", "Pt -0.38 0.22 -0.12", "Se -0.41 2.31 1.18", "Se -2.21 -0.80 1.18"], "next_states_found": [{"higher_by_eV": {"HSE06": 0.36}, "net_spin_μB": 2, "structure": "One Li lies 1.24 Å beyond the sheet's outer plane of atoms, in line with a site of Pt along the normal, with 3 Se at 2.52 Å and 1 Pt at 2.61 Å."}]}], "lowest_neutral_shapes_of_the_search": [{"method": "r²SCAN+rVV10, roughly, in the small cell", "above_the_lowest_eV": 0.0, "net_spin_μB": 1, "structure": "One Li lies 1.35 Å beyond the sheet's outer plane of atoms, in line with a site of Pt along the normal, with 3 Se at 2.53 and 2.55 (×2) Å and 1 Pt at 2.68 Å."}, {"method": "r²SCAN+rVV10, roughly, in the small cell", "above_the_lowest_eV": 0.1, "net_spin_μB": 1, "structure": "One Li lies 1.54 Å beyond the sheet's outer plane of atoms, in line with a site of Se on the sheet's far side along the normal, with 3 Se at 2.57 and 2.59 (×2) Å."}], "run_times": ["r²SCAN+rVV10 single point in our DFT code (36 atoms): 16 s on 4 vCPUs (AMD EPYC).", "r²SCAN+rVV10 rough relaxations of the search, up to eight in turn, in our DFT code, 17 runs (37 atoms): 39 to 5,334 s each on 4 vCPUs (AMD EPYC, Intel Xeon).", "relaxations with a learned potential, and not DFT (37 atoms): 14 s on one shared H100.", "relaxations with the learned potential PET-MAD, and not DFT (37 atoms): 106 s on 16 vCPUs (AMD EPYC).", "r²SCAN+rVV10 single point in our DFT code, 5 runs (75 to 76 atoms): 33 to 256 s each on 16 vCPUs (AMD EPYC, Intel Xeon).", "r²SCAN+rVV10 relaxation in our DFT code, 11 runs (76 atoms): 40 to 2,330 s each on 16 vCPUs (AMD EPYC, Intel Xeon).", "HSE06 single point in our DFT code (75 atoms): 15 s on one H200.", "HSE06 relaxation in our DFT code, 10 runs (76 atoms): 11 to 21 s each on one H100.", "HSE06 search for a lower electronic state in our DFT code, 3 runs (76 atoms): 26 to 33 s each on one H100.", "r²SCAN+rVV10 search for a lower electronic state in our DFT code, 4 runs (76 atoms): 221 to 370 s each on 16 vCPUs (Intel Xeon).", "screened hybrid single point in our DFT code (75 atoms): 23 s on one H200.", "screened hybrid single point with a search for a lower electronic state in our DFT code, 3 runs (76 atoms): 38 to 79 s each on one H100.", "rev-vdW-DF2 single point in our DFT code (75 atoms): 21 s on 16 vCPUs (AMD EPYC).", "rev-vdW-DF2 relaxation with a search for a lower electronic state in our DFT code, 3 runs (76 atoms): 41 to 235 s each on 16 vCPUs (AMD EPYC, Intel Xeon).", "r²SCAN+rVV10 spin–orbit single point in our DFT code (75 atoms): 12 s on one H100.", "r²SCAN+rVV10 spin–orbit single point with a search for a lower electronic state in our DFT code, 3 runs (76 atoms): 19 to 30 s each on one H100."]}